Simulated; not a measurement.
{"formula": "LiCo2F6", "space_group": "P4_2nm", "property": "effective masses", "method": {"name": "r²SCAN+U without spin–orbit coupling or phonons, as the bare bands' conductivity masses, averaged over each edge's carriers at 300 K", "program": "The DFT code and BoltzTraP2 26.3.1"}, "notes": ["A carrier's mass is the harmonic mean over directions.", "The distance to the next band is the least at one k-point, among the states within 0.1 eV of the edge.", "The moments are held in their order, which a real crystal may have lost at 300 K. Another order, even of nearly the same energy, can halve or double a heavy mass.", "Values are capped at 50 mₑ. A heavier mass is only rough, and the interpolation's noise can make it far too light.", "These masses can depend strongly on the U, and with the same U two codes differed by a quarter in one of our tests. Real carriers in such a crystal may hop as small polarons, which are left out.", "Coordinates of k are in the reciprocal axes of the conventional cell.", "The remaining notes are on the crystal's structure and ground state.", "In our tests on five chlorides and bromides, the gap in r²SCAN with a U was up to 1.5 eV too narrow. We have tested no fluoride, whose gap may be several eV too narrow.", "r²SCAN+U can choose the wrong magnetic order, or give one to a crystal that really has none.", "With a U, an order of the d orbitals can distort a crystal far more than it really does."], "caution": "Some of these results are doubtful; see the notes after them.", "structure": {"cell": {"a": 4.599, "c": 9.215}, "sites": [["Li", "2a", 0, 0, 0], ["Co", "2a", 0, 0, 0.331], ["Co", "2a", 0, 0, 0.6636], ["F", "4c", 0.1946, 0.1946, 0.1699], ["F", "4c", 0.1957, 0.1957, 0.4903], ["F", "4c", 0.2109, 0.2109, 0.8303]], "relaxed_in": "r²SCAN+U (U = 2.3 eV on Co)", "starting_structure": "a guess, made by putting other elements into another crystal's structure, and relaxing or resizing it with learned potentials"}, "values": {"electron_mass_mₑ": 36, "electron_masses_by_direction_mₑ": {"in the ab plane": 24, "along c": "over 50"}, "electron_density_of_states_mass_mₑ": 22, "effective_density_of_conduction_states_at_300_K_per_cm3": 2.7e+21, "conduction_bottom_at": "near k = (0.39, 0.39, 0.5)", "distance_to_the_next_conduction_band_of_its_spin_eV": 0.21, "hole_mass_mₑ": 25, "hole_masses_by_direction_mₑ": {"in the ab plane": 17, "along c": "over 50"}, "hole_density_of_states_mass_mₑ": 15, "effective_density_of_valence_states_at_300_K_per_cm3": 1.4e+21, "valence_top_at": "Γ", "distance_to_the_next_valence_band_of_its_spin_eV": 0.1}, "ground_state": {"method": "r²SCAN+U", "program": "dft", "energy_above_hull_meV_per_atom": 0, "magnetic_order": "antiferromagnetic"}, "notes_on_the_results": {"notes": ["The conduction band comes within 0.02 eV of its bottom at a point near k = (0.4, 0.4, 0.5) too.", "Electrons, whose edge lies at a point near k = (0.39, 0.39, 0.5): 24.0 mₑ in the ab plane and 4000 along c, with a harmonic mean of 35.9. Their band comes within 0.02 eV of that edge at a point near k = (0.4, 0.4, 0.5). Their density-of-states mass, with all bands and valleys, is 22.4 mₑ. At the edge's own wavevector, the next band of its spin lies 0.31 eV higher. Among the states within 0.1 eV of the edge, that vertical distance falls to about 0.21 eV.", "Holes, whose edge lies at Γ: 17.4 mₑ in the ab plane and 320 along c, with a harmonic mean of 25.5. Their density-of-states mass, with all bands and valleys, is 14.9 mₑ. At the edge's own wavevector, the next band of its spin lies 0.27 eV lower. Among the states within 0.1 eV of the edge, that vertical distance falls to about 0.10 eV.", "The gap of these bands, 0.90 eV, is well under HSE06's, 1.89, but HSE06 can overstate the gaps of such compounds, so either may be the nearer.", "The remaining notes are on the crystal's structure and ground state.", "The crystal's relaxation began in space group P4_2/mnm with 18 atoms in the primitive cell, and didn't keep that symmetry."], "on_the_method": {"known_error": "We have no test on magnets or on bands as narrow as its electrons' and holes', whose masses depend strongly on the functional and the U, and whose real carriers often hop as small polarons."}}, "run_times": {"this_property": ["r²SCAN+U single point with band energies, 5 runs (18 atoms, 192 k-points, spin-polarised): from 26 s (bands at 1 k-point) to 81 s (bands at 320 k-points) on 16 vCPUs (Intel Xeon), summing to 4.2 min.", "BoltzTraP2, band interpolation and Boltzmann transport (18 atoms, 8 bands, 64 irreducible k-points): 5 s on 4 vCPUs (AMD EPYC).", "Together these used 68 vCPU-minutes."]}}